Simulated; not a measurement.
{"formula": "Pt4SeS3", "space_group": "P-4m2", "property": "band gap", "method": {"name": "HSE06, without phonons or spin–orbit coupling, but for the values that name the coupling", "program": "dft", "known_error": "In our tests on nine compounds of Pd, Pt or Ir without moments, none an oxide, fluoride or chloride, HSE06 missed the measured gap by 0.3 eV on average, either way."}, "notes": ["The change that spin–orbit coupling makes to the gap is from HSE06 made self-consistent with it."], "structure": {"cell": {"a": 3.536, "c": 12.395}, "sites": [["Pt", "2g", 0, 0.5, 0.1331], ["Pt", "2g", 0, 0.5, 0.6221], ["Se", "1a", 0, 0, 0], ["S", "1d", 0, 0, 0.5], ["S", "2e", 0, 0, 0.2556]], "relaxed_in": "r²SCAN", "starting_structure": "a calculated one from the Materials Project"}, "values": {"band_gap_eV": 1.56, "gap_type": "direct", "valence_top_at": "M", "conduction_bottom_at": "M", "least_direct_gap_eV": 1.56, "band_gap_with_spin_orbit_eV": 1.47, "least_direct_gap_with_spin_orbit_eV": 1.47}, "ground_state": {"method": "r²SCAN", "program": "dft", "energy_above_hull_meV_per_atom": 14, "band_gap_eV": 0.62, "band_gap_with_spin_orbit_eV": 0.53, "magnetic_order": "none"}, "run_times": {"this_property": ["HSE06 single point with band energies, 2 runs (8 atoms, 128 k-points, bands at 1 k-point): 20 to 24 s each on 16 vCPUs (AMD EPYC).", "HSE06 single point (8 atoms, 36 k-points): 9 s on 16 vCPUs (Intel Xeon).", "HSE06+SOC single point (8 atoms, 36 k-points): 50 s on 16 vCPUs (Intel Xeon).", "Together these used 27 vCPU-minutes."]}}